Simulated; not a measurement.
{"series": "Quadrupole couplings: perfect cells of amorphous In–Ga–Zn oxides in which Zn is 1/6 of the cations", "what_changes": "how much of the rest is Ga, in place of In, and the rate of cooling where the members' names differ in it", "about": "These values are gathered from the members' own records, and the series may have further members that aren't given here. A pair of members is compared in the methods that have both. The methods disagree on it if two put it in opposite orders, each by more than any stated margin, and it's otherwise too close to tell if one is within that margin. Signs are counted likewise. A percentage is null where the mean size is within the margin. Agreement between methods doesn't show that they're right.", "quantities": [{"quantity": "the mean over a film of the mean size of ¹¹⁵In's C_Q over a cell's atoms, in MHz", "methods_and_checks": ["Plane-wave PAW DFT in VASP 6.6.1, with the potentials In_d, Ga_d_GW, Zn, O and H, at 450 eV, in a periodic amorphous cell of about 72 metal atoms, made self-consistent at the one k-point (¼, ¼, ¼). Each run begins with a rough one in PBEsol, which in a charged cell gives a BRMIX warning, as it starts from neutral atoms. Every run is a single point at a structure that r²SCAN relaxed in our DFT code, in a cell that a learned potential had quenched. r²SCAN and LAK are meta-GGAs, and HSE06 is a screened hybrid. A quadrupole coupling, as NMR sees it, is C_Q = eQV_zz/h, where V_zz is the largest principal value in size of the electric field gradient at the nucleus, with the atoms at rest and no spin. η is that tensor's asymmetry, from 0 to 1, and near 1 the sign of C_Q means little. Q is 2.85783 for ²H, −25.58 for ¹⁷O, 772 for ¹¹⁵In, 107 for ⁷¹Ga and 122 for ⁶⁷Zn, in mb (Pyykkö, Mol. Phys. 116, 1328, 2018), the last good to 8%. The cores are frozen, so their polarisation is left out. Semicore r²SCAN frees the s and p shells under the metals' d shells, with their _sv_GW potentials at 520 eV. In, Ga and Zn count as bonded to O within 2.65, 2.35 and 2.5 Å, and to H within 2.45, 2.2 and 2.25, and H to O within 1.3. Against PySCF's r²SCAN with all electrons in 11 small molecules, the gradients at In, Ga and Zn were on average 10 to 12% too small with the usual potentials, and 2 to 4% with semicore ones, which free the next s and p shells. With either they were about 4% too small at O, and 3% too large at H. In four cells of amorphous InGaZnO₄, semicore potentials raised In's by 10%, Ga's by 9% and Zn's by 4%. No value here is corrected for that. In five defects' cells with the usual potentials, a cutoff of 600 eV or four k-points moved an element's in r²SCAN by under 1% on average. No larger cell was tried, and no second code has repeated a film. Against seven measured couplings of Zn, Ga and O in crystalline oxides and hydroxides, r²SCAN's median miss was 20%, which misses our bar of 15%, LAK's 20% and HSE06's 18%. r²SCAN's were 20 to 26% too small at three Ga, 43% at the one Zn, and up to 17% too large at three O. With semicore potentials, which we tried afterwards, its median miss was 18%. We found none at In or H, or in a film. The methods share their atoms, so they can agree on a difference that is only the sample's scatter."], "members": [{"member": "In:Ga:Zn = 5:0:1, cooled at 30 K/ps", "note": "Over 7 values, with a standard error of about 3.", "r²SCAN": 203.0, "LAK": 201.0, "HSE06": 214.0, "semicore r²SCAN": 220.0}, {"member": "In:Ga:Zn = 4:1:1, cooled at 10 K/ps", "note": "Over 7 values, with a standard error of about 4.", "r²SCAN": 199.0, "LAK": 197.0, "HSE06": 210.0, "semicore r²SCAN": 216.0}, {"member": "In:Ga:Zn = 3:2:1, cooled at 10 K/ps", "note": "Over 8 values, with a standard error of about 5.", "r²SCAN": 205.0, "LAK": 203.0, "HSE06": 216.0, "semicore r²SCAN": 223.0}, {"member": "In:Ga:Zn = 2:3:1, cooled at 10 K/ps", "note": "Over 8 values, with a standard error of about 4.", "r²SCAN": 204.0, "LAK": 202.0, "HSE06": 214.0, "semicore r²SCAN": 222.0}, {"member": "In:Ga:Zn = 1:4:1, cooled at 10 K/ps", "note": "Over 8 values, with a standard error of about 8.", "r²SCAN": 199.0, "LAK": 197.0, "HSE06": 210.0, "semicore r²SCAN": 217.0}], "agreement": {"margin": 11.0, "all methods": {"on_each_member's_sign": {"agree": 5, "disagree": 0}, "on_each_pair's_order": {"agree": 0, "disagree": 0, "too_close_to_tell": 10}}, "LAK against r²SCAN": {"on_each_member's_sign": {"agree": 5, "disagree": 0}, "on_each_pair's_order": {"agree": 0, "disagree": 0, "too_close_to_tell": 10}, "mean_difference": -2.0, "mean_absolute_difference_as_percent_of_the_mean_size": 1.0, "mean_absolute_difference_in_changes_between_members_as_percent_of_their_mean_size": null}, "HSE06 against r²SCAN": {"on_each_member's_sign": {"agree": 5, "disagree": 0}, "on_each_pair's_order": {"agree": 0, "disagree": 0, "too_close_to_tell": 10}, "mean_difference": 10.8, "mean_absolute_difference_as_percent_of_the_mean_size": 5.3, "mean_absolute_difference_in_changes_between_members_as_percent_of_their_mean_size": null}, "semicore r²SCAN against r²SCAN": {"on_each_member's_sign": {"agree": 5, "disagree": 0}, "on_each_pair's_order": {"agree": 0, "disagree": 0, "too_close_to_tell": 10}, "mean_difference": 17.6, "mean_absolute_difference_as_percent_of_the_mean_size": 8.7, "mean_absolute_difference_in_changes_between_members_as_percent_of_their_mean_size": null}}}, {"quantity": "the mean over a film of the mean size of ¹⁷O's C_Q over a cell's atoms, in MHz", "methods_and_checks": ["Plane-wave PAW DFT in VASP 6.6.1, with the potentials In_d, Ga_d_GW, Zn, O and H, at 450 eV, in a periodic amorphous cell of about 72 metal atoms, made self-consistent at the one k-point (¼, ¼, ¼). Each run begins with a rough one in PBEsol, which in a charged cell gives a BRMIX warning, as it starts from neutral atoms. Every run is a single point at a structure that r²SCAN relaxed in our DFT code, in a cell that a learned potential had quenched. r²SCAN and LAK are meta-GGAs, and HSE06 is a screened hybrid. A quadrupole coupling, as NMR sees it, is C_Q = eQV_zz/h, where V_zz is the largest principal value in size of the electric field gradient at the nucleus, with the atoms at rest and no spin. η is that tensor's asymmetry, from 0 to 1, and near 1 the sign of C_Q means little. Q is 2.85783 for ²H, −25.58 for ¹⁷O, 772 for ¹¹⁵In, 107 for ⁷¹Ga and 122 for ⁶⁷Zn, in mb (Pyykkö, Mol. Phys. 116, 1328, 2018), the last good to 8%. The cores are frozen, so their polarisation is left out. Semicore r²SCAN frees the s and p shells under the metals' d shells, with their _sv_GW potentials at 520 eV. In, Ga and Zn count as bonded to O within 2.65, 2.35 and 2.5 Å, and to H within 2.45, 2.2 and 2.25, and H to O within 1.3. Against PySCF's r²SCAN with all electrons in 11 small molecules, the gradients at In, Ga and Zn were on average 10 to 12% too small with the usual potentials, and 2 to 4% with semicore ones, which free the next s and p shells. With either they were about 4% too small at O, and 3% too large at H. In four cells of amorphous InGaZnO₄, semicore potentials raised In's by 10%, Ga's by 9% and Zn's by 4%. No value here is corrected for that. In five defects' cells with the usual potentials, a cutoff of 600 eV or four k-points moved an element's in r²SCAN by under 1% on average. No larger cell was tried, and no second code has repeated a film. Against seven measured couplings of Zn, Ga and O in crystalline oxides and hydroxides, r²SCAN's median miss was 20%, which misses our bar of 15%, LAK's 20% and HSE06's 18%. r²SCAN's were 20 to 26% too small at three Ga, 43% at the one Zn, and up to 17% too large at three O. With semicore potentials, which we tried afterwards, its median miss was 18%. We found none at In or H, or in a film. The methods share their atoms, so they can agree on a difference that is only the sample's scatter."], "members": [{"member": "In:Ga:Zn = 5:0:1, cooled at 30 K/ps", "note": "Over 7 values, with a standard error of about 0.03.", "r²SCAN": 2.94, "LAK": 2.74, "HSE06": 3.11, "semicore r²SCAN": 2.93}, {"member": "In:Ga:Zn = 4:1:1, cooled at 10 K/ps", "note": "Over 7 values, with a standard error of about 0.07.", "r²SCAN": 3.27, "LAK": 3.05, "HSE06": 3.43, "semicore r²SCAN": 3.27}, {"member": "In:Ga:Zn = 3:2:1, cooled at 10 K/ps", "note": "Over 8 values, with a standard error of about 0.03.", "r²SCAN": 3.73, "LAK": 3.49, "HSE06": 3.89, "semicore r²SCAN": 3.73}, {"member": "In:Ga:Zn = 2:3:1, cooled at 10 K/ps", "note": "Over 8 values, with a standard error of about 0.05.", "r²SCAN": 4.15, "LAK": 3.89, "HSE06": 4.32, "semicore r²SCAN": 4.16}, {"member": "In:Ga:Zn = 1:4:1, cooled at 10 K/ps", "note": "Over 8 values, with a standard error of about 0.06.", "r²SCAN": 4.56, "LAK": 4.28, "HSE06": 4.72, "semicore r²SCAN": 4.57}, {"member": "In:Ga:Zn = 0:5:1, cooled at 10 K/ps", "note": "Over 8 values, with a standard error of about 0.06.", "r²SCAN": 4.94, "LAK": 4.64, "HSE06": 5.11, "semicore r²SCAN": 4.96}], "agreement": {"margin": 0.1, "all methods": {"on_each_member's_sign": {"agree": 6, "disagree": 0}, "on_each_pair's_order": {"agree": 15, "disagree": 0}}, "LAK against r²SCAN": {"on_each_member's_sign": {"agree": 6, "disagree": 0}, "on_each_pair's_order": {"agree": 15, "disagree": 0}, "mean_difference": -0.25, "mean_absolute_difference_as_percent_of_the_mean_size": 6.4, "mean_absolute_difference_in_changes_between_members_as_percent_of_their_mean_size": 4.9}, "HSE06 against r²SCAN": {"on_each_member's_sign": {"agree": 6, "disagree": 0}, "on_each_pair's_order": {"agree": 15, "disagree": 0}, "mean_difference": 0.165, "mean_absolute_difference_as_percent_of_the_mean_size": 4.2, "mean_absolute_difference_in_changes_between_members_as_percent_of_their_mean_size": 0.6}, "semicore r²SCAN against r²SCAN": {"on_each_member's_sign": {"agree": 6, "disagree": 0}, "on_each_pair's_order": {"agree": 15, "disagree": 0}, "mean_difference": 0.005, "mean_absolute_difference_as_percent_of_the_mean_size": 0.2, "mean_absolute_difference_in_changes_between_members_as_percent_of_their_mean_size": 1.3}}}, {"quantity": "the mean over a film of the mean size of ⁶⁷Zn's C_Q over a cell's atoms, in MHz", "methods_and_checks": ["Plane-wave PAW DFT in VASP 6.6.1, with the potentials In_d, Ga_d_GW, Zn, O and H, at 450 eV, in a periodic amorphous cell of about 72 metal atoms, made self-consistent at the one k-point (¼, ¼, ¼). Each run begins with a rough one in PBEsol, which in a charged cell gives a BRMIX warning, as it starts from neutral atoms. Every run is a single point at a structure that r²SCAN relaxed in our DFT code, in a cell that a learned potential had quenched. r²SCAN and LAK are meta-GGAs, and HSE06 is a screened hybrid. A quadrupole coupling, as NMR sees it, is C_Q = eQV_zz/h, where V_zz is the largest principal value in size of the electric field gradient at the nucleus, with the atoms at rest and no spin. η is that tensor's asymmetry, from 0 to 1, and near 1 the sign of C_Q means little. Q is 2.85783 for ²H, −25.58 for ¹⁷O, 772 for ¹¹⁵In, 107 for ⁷¹Ga and 122 for ⁶⁷Zn, in mb (Pyykkö, Mol. Phys. 116, 1328, 2018), the last good to 8%. The cores are frozen, so their polarisation is left out. Semicore r²SCAN frees the s and p shells under the metals' d shells, with their _sv_GW potentials at 520 eV. In, Ga and Zn count as bonded to O within 2.65, 2.35 and 2.5 Å, and to H within 2.45, 2.2 and 2.25, and H to O within 1.3. Against PySCF's r²SCAN with all electrons in 11 small molecules, the gradients at In, Ga and Zn were on average 10 to 12% too small with the usual potentials, and 2 to 4% with semicore ones, which free the next s and p shells. With either they were about 4% too small at O, and 3% too large at H. In four cells of amorphous InGaZnO₄, semicore potentials raised In's by 10%, Ga's by 9% and Zn's by 4%. No value here is corrected for that. In five defects' cells with the usual potentials, a cutoff of 600 eV or four k-points moved an element's in r²SCAN by under 1% on average. No larger cell was tried, and no second code has repeated a film. Against seven measured couplings of Zn, Ga and O in crystalline oxides and hydroxides, r²SCAN's median miss was 20%, which misses our bar of 15%, LAK's 20% and HSE06's 18%. r²SCAN's were 20 to 26% too small at three Ga, 43% at the one Zn, and up to 17% too large at three O. With semicore potentials, which we tried afterwards, its median miss was 18%. We found none at In or H, or in a film. The methods share their atoms, so they can agree on a difference that is only the sample's scatter."], "members": [{"member": "In:Ga:Zn = 5:0:1, cooled at 30 K/ps", "note": "Over 7 values, with a standard error of about 0.7.", "r²SCAN": 20.6, "LAK": 21.0, "HSE06": 21.1, "semicore r²SCAN": 21.3}, {"member": "In:Ga:Zn = 4:1:1, cooled at 10 K/ps", "note": "Over 7 values, with a standard error of about 1.6.", "r²SCAN": 22.2, "LAK": 22.6, "HSE06": 22.8, "semicore r²SCAN": 23.0}, {"member": "In:Ga:Zn = 3:2:1, cooled at 10 K/ps", "note": "Over 8 values, with a standard error of about 0.2.", "r²SCAN": 20.8, "LAK": 21.2, "HSE06": 21.3, "semicore r²SCAN": 21.6}, {"member": "In:Ga:Zn = 2:3:1, cooled at 10 K/ps", "note": "Over 8 values, with a standard error of about 0.4.", "r²SCAN": 21.5, "LAK": 21.8, "HSE06": 22.0, "semicore r²SCAN": 22.3}, {"member": "In:Ga:Zn = 1:4:1, cooled at 10 K/ps", "note": "Over 8 values, with a standard error of about 0.8.", "r²SCAN": 23.1, "LAK": 23.5, "HSE06": 23.6, "semicore r²SCAN": 24.0}, {"member": "In:Ga:Zn = 0:5:1, cooled at 10 K/ps", "note": "Over 8 values, with a standard error of about 0.8.", "r²SCAN": 20.8, "LAK": 21.1, "HSE06": 21.2, "semicore r²SCAN": 21.6}], "agreement": {"margin": 2.2, "all methods": {"on_each_member's_sign": {"agree": 6, "disagree": 0}, "on_each_pair's_order": {"agree": 3, "disagree": 0, "too_close_to_tell": 12}}, "LAK against r²SCAN": {"on_each_member's_sign": {"agree": 6, "disagree": 0}, "on_each_pair's_order": {"agree": 3, "disagree": 0, "too_close_to_tell": 12}, "mean_difference": 0.367, "mean_absolute_difference_as_percent_of_the_mean_size": 1.7, "mean_absolute_difference_in_changes_between_members_as_percent_of_their_mean_size": null}, "HSE06 against r²SCAN": {"on_each_member's_sign": {"agree": 6, "disagree": 0}, "on_each_pair's_order": {"agree": 3, "disagree": 0, "too_close_to_tell": 12}, "mean_difference": 0.5, "mean_absolute_difference_as_percent_of_the_mean_size": 2.3, "mean_absolute_difference_in_changes_between_members_as_percent_of_their_mean_size": null}, "semicore r²SCAN against r²SCAN": {"on_each_member's_sign": {"agree": 6, "disagree": 0}, "on_each_pair's_order": {"agree": 3, "disagree": 0, "too_close_to_tell": 12}, "mean_difference": 0.8, "mean_absolute_difference_as_percent_of_the_mean_size": 3.7, "mean_absolute_difference_in_changes_between_members_as_percent_of_their_mean_size": null}}}, {"quantity": "the mean over a film of the mean size of ⁷¹Ga's C_Q over a cell's atoms, in MHz", "methods_and_checks": ["Plane-wave PAW DFT in VASP 6.6.1, with the potentials In_d, Ga_d_GW, Zn, O and H, at 450 eV, in a periodic amorphous cell of about 72 metal atoms, made self-consistent at the one k-point (¼, ¼, ¼). Each run begins with a rough one in PBEsol, which in a charged cell gives a BRMIX warning, as it starts from neutral atoms. Every run is a single point at a structure that r²SCAN relaxed in our DFT code, in a cell that a learned potential had quenched. r²SCAN and LAK are meta-GGAs, and HSE06 is a screened hybrid. A quadrupole coupling, as NMR sees it, is C_Q = eQV_zz/h, where V_zz is the largest principal value in size of the electric field gradient at the nucleus, with the atoms at rest and no spin. η is that tensor's asymmetry, from 0 to 1, and near 1 the sign of C_Q means little. Q is 2.85783 for ²H, −25.58 for ¹⁷O, 772 for ¹¹⁵In, 107 for ⁷¹Ga and 122 for ⁶⁷Zn, in mb (Pyykkö, Mol. Phys. 116, 1328, 2018), the last good to 8%. The cores are frozen, so their polarisation is left out. Semicore r²SCAN frees the s and p shells under the metals' d shells, with their _sv_GW potentials at 520 eV. In, Ga and Zn count as bonded to O within 2.65, 2.35 and 2.5 Å, and to H within 2.45, 2.2 and 2.25, and H to O within 1.3. Against PySCF's r²SCAN with all electrons in 11 small molecules, the gradients at In, Ga and Zn were on average 10 to 12% too small with the usual potentials, and 2 to 4% with semicore ones, which free the next s and p shells. With either they were about 4% too small at O, and 3% too large at H. In four cells of amorphous InGaZnO₄, semicore potentials raised In's by 10%, Ga's by 9% and Zn's by 4%. No value here is corrected for that. In five defects' cells with the usual potentials, a cutoff of 600 eV or four k-points moved an element's in r²SCAN by under 1% on average. No larger cell was tried, and no second code has repeated a film. Against seven measured couplings of Zn, Ga and O in crystalline oxides and hydroxides, r²SCAN's median miss was 20%, which misses our bar of 15%, LAK's 20% and HSE06's 18%. r²SCAN's were 20 to 26% too small at three Ga, 43% at the one Zn, and up to 17% too large at three O. With semicore potentials, which we tried afterwards, its median miss was 18%. We found none at In or H, or in a film. The methods share their atoms, so they can agree on a difference that is only the sample's scatter."], "members": [{"member": "In:Ga:Zn = 4:1:1, cooled at 10 K/ps", "note": "Over 7 values, with a standard error of about 0.6.", "r²SCAN": 15.8, "LAK": 15.9, "HSE06": 16.4, "semicore r²SCAN": 17.2}, {"member": "In:Ga:Zn = 3:2:1, cooled at 10 K/ps", "note": "Over 8 values, with a standard error of about 0.4.", "r²SCAN": 16.1, "LAK": 16.2, "HSE06": 16.8, "semicore r²SCAN": 17.6}, {"member": "In:Ga:Zn = 2:3:1, cooled at 10 K/ps", "note": "Over 8 values, with a standard error of about 0.5.", "r²SCAN": 15.9, "LAK": 16.0, "HSE06": 16.5, "semicore r²SCAN": 17.4}, {"member": "In:Ga:Zn = 1:4:1, cooled at 10 K/ps", "note": "Over 8 values, with a standard error of about 0.2.", "r²SCAN": 16.2, "LAK": 16.2, "HSE06": 16.8, "semicore r²SCAN": 17.6}, {"member": "In:Ga:Zn = 0:5:1, cooled at 10 K/ps", "note": "Over 8 values, with a standard error of about 0.3.", "r²SCAN": 16.4, "LAK": 16.5, "HSE06": 17.0, "semicore r²SCAN": 17.9}], "agreement": {"margin": 0.9, "all methods": {"on_each_member's_sign": {"agree": 5, "disagree": 0}, "on_each_pair's_order": {"agree": 0, "disagree": 0, "too_close_to_tell": 10}}, "LAK against r²SCAN": {"on_each_member's_sign": {"agree": 5, "disagree": 0}, "on_each_pair's_order": {"agree": 0, "disagree": 0, "too_close_to_tell": 10}, "mean_difference": 0.08, "mean_absolute_difference_as_percent_of_the_mean_size": 0.5, "mean_absolute_difference_in_changes_between_members_as_percent_of_their_mean_size": null}, "HSE06 against r²SCAN": {"on_each_member's_sign": {"agree": 5, "disagree": 0}, "on_each_pair's_order": {"agree": 0, "disagree": 0, "too_close_to_tell": 10}, "mean_difference": 0.62, "mean_absolute_difference_as_percent_of_the_mean_size": 3.9, "mean_absolute_difference_in_changes_between_members_as_percent_of_their_mean_size": null}, "semicore r²SCAN against r²SCAN": {"on_each_member's_sign": {"agree": 5, "disagree": 0}, "on_each_pair's_order": {"agree": 0, "disagree": 0, "too_close_to_tell": 10}, "mean_difference": 1.46, "mean_absolute_difference_as_percent_of_the_mean_size": 9.1, "mean_absolute_difference_in_changes_between_members_as_percent_of_their_mean_size": null}}}]}